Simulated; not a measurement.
{"formula": "Zn2Sn3O8", "space_group": "P6_3mc", "property": "band gap", "method": {"name": "HSE06, without phonons or spin–orbit coupling, but for the values that name the coupling", "program": "dft", "known_error": "In our tests on 31 oxides and halides of Zn, Cd, Ga, In, Ge, Sn or Sb, HSE06's gap was nearly always narrower than the measured one, by 0.55 eV on average."}, "notes": ["The change that spin–orbit coupling makes to the gap is from HSE06 made self-consistent with it."], "caution": "The crystal's structure or ground state is in some doubt; see the notes after the results.", "structure": {"cell": {"a": 6.249, "c": 9.31}, "sites": [["Zn", "2b", "1/3", "2/3", 0], ["Zn", "2b", "1/3", "2/3", 0.3648], ["Sn", "6c", 0.1641, 0.8359, 0.6609], ["O", "2a", 0, 0, 0.0473], ["O", "2b", "1/3", "2/3", 0.7789], ["O", "6c", 0.1661, 0.8339, 0.267], ["O", "6c", 0.484, 0.516, 0.5357]], "relaxed_in": "r²SCAN", "starting_structure": "a calculated one from the Materials Project"}, "values": {"band_gap_eV": 3.24, "gap_type": "indirect", "valence_top_at": "H", "conduction_bottom_at": "Γ", "least_direct_gap_eV": 3.31, "least_direct_gap_at": "Γ", "band_gap_with_spin_orbit_eV": 3.24, "least_direct_gap_with_spin_orbit_eV": 3.31}, "ground_state": {"method": "r²SCAN", "program": "dft", "energy_above_hull_meV_per_atom": 84, "band_gap_eV": 2.09, "band_gap_with_spin_orbit_eV": 2.09, "magnetic_order": "none"}, "notes_on_the_results": {"notes": ["The remaining notes are on the crystal's structure and ground state.", "Learned potentials relaxed some other structures of this formula and put them higher, and DFT didn't calculate them, so one may still be lower."]}, "run_times": {"this_property": ["HSE06 single point with band energies, 2 runs (26 atoms): 26 s (18 k-points, bands at 1 k-point) and 89 s (48 k-points, bands at 5 k-points) on 16 vCPUs (AMD EPYC).", "HSE06+SOC single point with band energies (26 atoms, 18 k-points, bands at 1 k-point): 2.3 min on 32 vCPUs (AMD EPYC).", "Together these used 1.8 vCPU-hours."]}}